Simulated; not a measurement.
{"formula": "Ce2WC2", "space_group": "P4_2/mnm", "property": "surface energy and work function", "of": {"face": "(1 0 0)", "termination": "Ce2W, with 4 C at 1.04 Å beneath it as cut"}, "method": {"name": "r²SCAN on a slab", "program": "dft"}, "notes": ["The cut breaks 26.9 Ce–W (3.32 to 3.39 Å), 13.5 Ce–C (2.51 to 2.64 Å), 13.5 Ce–Ce (3.51 Å) and 3.4 W–C (2.08 Å) bonds per nm², for the two new faces together.", "The slab is bare and stoichiometric. A learned potential (PET-OMat) chose its cut and starting positions, from which r²SCAN relaxed it.", "The values leave out spin–orbit coupling.", "The remaining notes are on the crystal's structure and ground state.", "r²SCAN leaves the 4f electron of trivalent Ce at the Fermi level, which can make an insulator a metal. A partly filled 4f shell has several states in r²SCAN, and a calculation can end in one that is up to 0.1 eV per atom above the lowest."], "caution": "Some of these results are doubtful; see the notes after them.", "structure": {"cell": {"a": 5.656, "c": 10.497}, "sites": [["Ce", "8j", 0.1866, 0.1866, 0.3432], ["W", "4f", 0.1792, 0.1792, 0], ["C", "4c", 0, 0.5, 0], ["C", "4e", 0, 0, 0.1431]], "relaxed_in": "r²SCAN", "starting_structure": "a calculated one from the Materials Project", "slab": {"atoms": 40, "thickness_A": 11.3, "surface_cell": {"a": 5.66, "b": 10.5, "gamma": 90.0}}}, "values": {"surface_energy_J_per_m2": null, "work_function_eV": null}, "ground_state": {"method": "r²SCAN", "program": "dft", "energy_above_hull_meV_per_atom": 0, "magnetic_order": "antiferromagnetic", "kind_of_order_is_decided_in_this_method": false}, "notes_on_the_results": {"notes": ["Those differ slightly, which adds to the error of any difference between the runs, and can by itself fail a check.", "The slab, or the cell that it's set against, may not have kept the crystal's state of spins and orbitals. So its figures are unreliable, and none is given as a value.", "The remaining notes are on the crystal's structure and ground state.", "The magnetic order is undecided, since the lowest states are too close to rank with confidence. DFT often gives a metal weak moments that the real one lacks, so this one's may not be real."], "on_the_method": {"known_error": "None applies, since it gives no value."}}, "run_times": {"this_property": ["The learned potential PET-OMat, first guess at the structure, which DFT may not use (20 atoms): 8 s on 4 vCPUs (AMD EPYC).", "The learned potential PET-OMat, screening and relaxations of candidate slabs, 4 runs: from 57 s (at most 96 atoms, 1 face) to 3.7 min (at most 96 atoms, 10 faces) on 16 vCPUs, summing to 8.3 min.", "r²SCAN relaxation in a fixed cell, 3 runs (spin-polarised, cell with vacuum): from 59 s (20 atoms, 49 k-points, 6 steps) to 30 min (60 atoms, 28 k-points, 9 steps) on 16 vCPUs (AMD EPYC), summing to 51 min.", "r²SCAN single point, 6 runs (spin-polarised): from 54 s (20 atoms, 100 k-points, cell with vacuum) to 23 min (60 atoms, 50 k-points, cell with vacuum) on 16 vCPUs (AMD EPYC), summing to 50 min.", "r²SCAN relaxation in a fixed cell, with its SCF unconverged, 3 runs (28 k-points, spin-polarised, cell with vacuum): from 23 min (40 atoms) to 1.7 h (60 atoms) on 16 vCPUs, summing to 3.4 h.", "r²SCAN relaxation in a fixed cell (40 atoms, 28 k-points, spin-polarised, cell with vacuum, 12 steps): 3.2 h on 32 vCPUs (AMD EPYC).", "r²SCAN single point, with its SCF unconverged (40 atoms, 60 k-points, spin-polarised, cell with vacuum): 62 min on 16 vCPUs (Intel Xeon).", "r²SCAN single point (40 atoms, 60 k-points, spin-polarised, cell with vacuum): 2.2 h on 32 vCPUs (Intel Xeon).", "r²SCAN relaxation in a fixed cell, out of memory (60 atoms, 28 k-points, spin-polarised, cell with vacuum): 4 s on 32 vCPUs (AMD EPYC).", "Together these used 272 vCPU-hours.", "These runs were for 5 cuts of its faces together."]}}